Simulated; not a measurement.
{"formula": "Sc3Ni8Sn", "space_group": "R3m", "property": "relaxed structure and formation energy", "method": {"name": "r²SCAN", "program": "dft", "known_error": "On alloys and other crystals with few anions or none in our tests, it missed measured formation enthalpies by 0.05 eV per atom and volumes by 1.5% on average. Its competing phases and elements may have used any of our builds. Put on one zero, their energies agreed within 0.13 meV per atom in nine of ten, but about one magnetic run in fifty ended in another state."}, "notes": ["A learned potential took the relaxation's first steps, and DFT finished it. No distortion of lower symmetry was looked for, except any that an order of spins or orbitals brings, so the crystal may be unstable against one.", "The values with spin–orbit coupling rest on a further run, with no atom moved. All the others leave it out.", "The hull is built from a list of measured and predicted phases of these elements, in the same method. Most of those were relaxed by a learned potential and then loosely by DFT, which in a few left the potential's cell as it was.", "In our tests the cohesive energies of 22 transition metals missed by 0.4 eV per atom on average, and a compound carries its elements' errors in proportion.", "The states at the Fermi level are averaged over about 0.1 eV.", "A label such as Sc1 counts that element's sites, in the structure's order.", "The formation energy is relative to hcp Sc (ferromagnetic in r²SCAN, unlike the real metal; the moments lower that metal by about 40 meV per Sc atom), ferromagnetic fcc Ni and grey Sn.", "Our list of phases has no other structure of this formula, so none was compared.", "r²SCAN puts grey tin, the reference for Sn, about 0.1 eV per atom too far below white tin, the metal (against the real difference in Mehl et al., arXiv:2010.07168). So a metal's formation energy can be about 0.1 eV too high for each Sn atom, as our fit to measured intermetallics also finds, with a wide scatter. That changes its energy above the hull only where elemental Sn is a competing phase."], "values": {"formation_energy_eV_per_atom": -0.436, "energy_above_hull_meV_per_atom": 11, "cohesive_energy_eV_per_atom": 4.82, "band_gap_eV": 0.0, "states_at_fermi_level_per_eV_per_atom": 0.82, "unenhanced_sommerfeld_coefficient_mJ_per_K2_per_mol_of_atoms": 1.94, "density_g_per_cm3": 7.48, "volume_Å3_per_atom": 13.38, "magnetic_order": "none", "formation_energy_with_spin_orbit_eV_per_atom": -0.436, "band_gap_with_spin_orbit_eV": 0.0, "states_at_fermi_level_with_spin_orbit_per_eV_per_atom": 0.83, "dimensions_of_bonding": 3, "is_polar": true, "nearest_neighbours_Å": {"Ni–Ni": 2.4, "Sc–Ni": 2.79, "Ni–Sn": 2.81}, "neighbours": {"Sc1": "12 Ni (6 at 2.83 and 6 at 2.87 Å), 3 Sn at 2.94 Å and 1 Sc at 3.00 Å", "Sc2": "12 Ni (3 at 2.82, 6 at 2.83 and 3 at 2.84 Å) and 4 Sc (3 at 2.99 and 1 at 3.00 Å)", "Sc3": "12 Ni (6 at 2.79, 3 at 2.85 and 3 at 2.88 Å), 1 Sn at 2.96 Å and 3 Sc at 2.99 Å", "Ni1": "6 Ni (3 at 2.43 and 3 at 2.44 Å), 3 Sn at 2.83 Å and 3 Sc at 2.83 Å [icosahedron]", "Ni2": "6 Ni (3 at 2.40 and 3 at 2.42 Å) and 6 Sc (3 at 2.84 and 3 at 2.85 Å) [icosahedron]", "Ni3": "6 Ni (1 at 2.40, 4 at 2.42 and 1 at 2.44 Å), 1 Sn at 2.81 Å and 5 Sc (2 at 2.83, 2 at 2.87 and 1 at 2.88 Å) [icosahedron]", "Ni4": "6 Ni (2 at 2.41, 1 at 2.42 and 3 at 2.43 Å), 4 Sc (2 at 2.79, 1 at 2.82 and 1 at 2.83 Å) and 2 Sn at 2.88 Å [icosahedron]", "Sn": "12 Ni (3 at 2.81, 3 at 2.83 and 6 at 2.88 Å) and 4 Sc (3 at 2.94 and 1 at 2.96 Å)"}, "lowest_mixture_of_other_formulas": [{"formula": "ScNi3", "space_group": "R-3m", "share_of_atoms": 0.667, "formation_energy_eV_per_atom": -0.401, "structure_is_by_analogy": true}, {"formula": "Sc3Ni4Sn3", "space_group": "P3m1", "share_of_atoms": 0.208, "formation_energy_eV_per_atom": -0.634, "structure_is_from": "our own calculations"}, {"formula": "ScNi4Sn", "space_group": "F-43m", "share_of_atoms": 0.125, "formation_energy_eV_per_atom": -0.379, "structure_is_from": "the Materials Project"}], "energy_above_that_mixture_meV_per_atom": 11}, "structure": {"cell": {"a": 4.84, "c": 23.747}, "sites": [["Sc", "3a", 0, 0, 0], ["Sc", "3a", 0, 0, 0.1262], ["Sc", "3a", 0, 0, 0.5042], ["Ni", "3a", 0, 0, 0.3137], ["Ni", "3a", 0, 0, 0.8133], ["Ni", "9b", 0.1663, 0.8337, 0.3981], ["Ni", "9b", 0.167, 0.833, 0.8963], ["Sn", "3a", 0, 0, 0.6288]], "relaxed_in": "r²SCAN", "before_relaxation": {"source": "a calculated one from the Alexandria database", "space_group": "R3m", "cell": {"a": 4.884, "c": 24.029}, "sites": [["Sc", "3a", 0, 0, 0], ["Sc", "3a", 0, 0, 0.1264], ["Sc", "3a", 0, 0, 0.5041], ["Ni", "3a", 0, 0, 0.3139], ["Ni", "3a", 0, 0, 0.8135], ["Ni", "9b", 0.1662, 0.8338, 0.3985], ["Ni", "9b", 0.167, 0.833, 0.8963], ["Sn", "3a", 0, 0, 0.6286]]}}, "notes_on_the_results": {"notes": ["The relaxed crystal is itself among the listed phases, one from Alexandria.", "No lower state came from starting with parallel or opposed spins."]}, "run_times": {"relaxation_and_ground_state": ["The learned potential PET-OMat, first guess at the structure, which DFT may not use (12 atoms): 11 s on 4 vCPUs (AMD EPYC).", "r²SCAN single point, 13 runs (12 atoms): from 13 s (242 k-points, light settings) to 51 s (242 k-points, spin-polarised, light settings) on 4 vCPUs (AMD EPYC), summing to 7.7 min.", "r²SCAN single point, 2 runs (12 atoms, 242 k-points, spin-polarised, light settings): 23 to 42 s each on 16 vCPUs (AMD EPYC).", "r²SCAN relaxation (12 atoms, 256 k-points, 5 steps): 14 s on 16 vCPUs (AMD EPYC).", "r²SCAN single point with band energies (12 atoms, 256 k-points, bands at 154 k-points): 16 s on 16 vCPUs (AMD EPYC).", "r²SCAN single point with density of states (12 atoms, 108 k-points, 864-point k-mesh for the density of states): 25 s on 4 vCPUs (AMD EPYC).", "r²SCAN+SOC single point with density of states (12 atoms, 108 k-points, 864-point k-mesh for the density of states): 31 s on 16 vCPUs (AMD EPYC).", "Together these used 67 vCPU-minutes."]}}